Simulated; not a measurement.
{"what": "Modifying a surface, as before an etch: added HCl, on a rearranged form of amorphous Si₃N₄ with NH₂ and NH", "coverage": "2 HCl molecules in the cell, which is 1.7 per nm²", "series": "The coverage changes, through 1, 2, 4, 6 and 8 in the cell.", "method": "Plane-wave PAW DFT in our DFT code, with a smooth cutoff centred on 570 eV, a Γ-centred 2×2 mesh, a dipole correction, and Gaussian smearing of 0.02 eV, extrapolated to zero. Slabs and gases were relaxed in r²SCAN+rVV10. RPBE, rev-vdW-DF2 and HSE06 are single points on the r²SCAN+rVV10 structures and lattice, and of those only rev-vdW-DF2 has dispersion. The cell keeps the untreated lattice, so a modified layer can be strained. Energies have no zero-point, thermal or spin–orbit terms, and none is a barrier. Each slab's energy had a search for lower electronic states, spin-polarised ones included (a lighter one in HSE06). Each gas is the lowest of a few shapes, in each functional's own lowest spin, which needn't be the measured ground state.", "starting_surface": "H₂₈N₄₆Si₃₁, over 116.4 Å². The slab was cut from a glass that learned NEP potentials quenched from the melt, and that r²SCAN+rVV10 relaxed to zero stress. Its lower part is held, and the cut bonds there are capped with H. The learned PET-MAD-S 1.6 annealed both the glass and the slab's top, and r²SCAN+rVV10 then chose among several forms. This is one patch of 1.2 nm² of one glass, whose sites differ from each other and from other patches'. Its top has tetrahedra that share an edge, which may be unusually reactive. All that, and any count in its name, describes the surface as it was first made. A further search with nothing added, on learned potentials and then in DFT, found a rearranged form, which is the start here. Its energy against the first, in eV a cell, is -2.94 in r²SCAN+rVV10, -3.68 in RPBE and -2.88 in rev-vdW-DF2. Back bonds broken: 8 Si–N. New ones: 6 Si–N. It has 4 more NH and 2 fewer NH₂. Pairs of tetrahedra that share an edge, which may be unusually reactive: 7, against 5 at first. Atoms other than H, N, O, S and halogens that lie over 1.2 Å from the first places that they best match: 5 Si (up to 2.5 Å; 2 lifted, by up to 2.4). Its top, from which heights count, lies 0.6 Å above the first form's. A real surface needn't have this form.", "search": "Basin hopping with short anneals, on the learned potentials PET-MAD-XS and PET-MAD-S (1.6), which have no spin, tried 3,650 structures, with the added atoms on the surface, in its bonds and beneath it. From the lowest, 400 more were tried on another learned potential. The lowest from a search that began on the surface as it was first made was a start and a candidate too. The lowest structures at a neighbouring coverage (after a further search) and with other added elements were also tried here, first on a learned potential. The structure shown was missed by this coverage's own search, and made from the lowest with another element in the added one's place. The surface's own atoms could move, but none was added or lost. A structure didn't count if a molecule had come off (but for a hydride that hydrogen bonds hold), if two like added atoms had bonded, if one lay among the held atoms, or if it stood over 6 Å above the starting top. DFT calculated 22 of them and relaxed 15, with PET-MAD-S choosing the optimiser's steps. The lowest in this cell needn't be the real surface's form, nor one that it can reach.", "known_errors": "This surface's values haven't been checked against measurements. On elemental metals, r²SCAN+rVV10 overbound 14 measured adatoms by a mean 12% of their bonds (0.41 eV), and RPBE erred by 5%. Against nine measured enthalpies of reactions among main-group gases, the bare electronic energies were off by a mean 2% (0.16 eV) in r²SCAN+rVV10, 8% in RPBE, 5% in rev-vdW-DF2 and 2% in HSE06. Against four of tungsten's fluorides, which also lack spin–orbit coupling, r²SCAN+rVV10 overbound by a mean 7% (0.9 eV). Removal energies haven't been checked against measurements, and aren't etch rates. They can jump by several eV between coverages, with how well the hole heals. Of about 1,600 whose remaining atoms another calculation also reached, a fifth were over 10% lower with the rest in its lowest known form. RPBE's removal energies can be far below the others'. In one test each on Si, TiN and HfO₂, relaxing the slabs in RPBE at its own volume raised them by 1, 5 and 19% (up to 0.65 eV), which closed under a fifth of that difference. A second search, twice as hard and from another seed, ended over 0.05 eV a cell above or below the first in 3 of 78 plain overlayers, and in 33 of 76 rebuilt layers. Those 33 differed by a median 3% of the mean reaction energy (0.04 eV), and four by over 10%. On the same structures and one k-point, VASP differed from our DFT code by a mean 0.7% in both 173 reaction energies (0.01 eV) and 100 removal energies (0.03 eV). Lower structures can still have been missed. A rebuilt layer's shift of levels depends on the structure that its search ended in, which all the methods share. In 76 such layers a second search moved it by a mean 22% (0.24 eV) in r²SCAN+rVV10, and by up to 2 eV, with a change of sign. It moved 78 plain overlayers' shifts by a mean 4%, and seven of those by 0.05 to 0.5 eV.", "lowest_structure_in_r²SCAN+rVV10": "Back bonds broken in the cell: 4 (3 of them to the starting surface's bridging OH, NHₓ or F). Added atoms that lie beneath a neighbour, other than H on N, O or a halogen: 0. Atoms other than H, N, O, S and halogens that lie over 1.2 Å from the starting places that they best match: 1 Si (up to 1.5 Å). Still whole: 0 of the 2 HCl. New bonds among the surface's own atoms: 2 Si–N. New bonds to the starting surface's terminal groups aren't counted, though those can take part.", "reaction_energies_eV (negative is downhill)": [{"reaction": "HCl(g) → HCl(surface, split or whole)", "mean_from_the_starting_surface": {"r²SCAN+rVV10": -1.76, "RPBE": -1.04, "rev-vdW-DF2": -1.56, "HSE06": -1.51}, "methods_on_its_sign": "they agree", "mean_from_1_to_2_in_the_cell": {"r²SCAN+rVV10": -1.97, "RPBE": -1.08, "rev-vdW-DF2": -1.78, "HSE06": -1.59}}], "taking_off_an_atom": {"about": "The energy to take one atom of the surface into the gas, alone or with ligands from within 5 Å. PET-MAD-S ranked up to 12 unlike atoms that have enough within that reach, mostly with only their own and the nearest others, and DFT relaxed what the easiest of those left behind. That had no further search, so each value is an upper bound on its reaction's energy in this cell. A lone atom was taken from a modified site. Bonds and moves are net changes, since a like atom can drop into the hole. Only these products were tried.", "from_this_surface": [{"leaves_as": "NH₃(g)", "its_unpaired_electrons_in_r²SCAN+rVV10": 0, "energy_eV": {"r²SCAN+rVV10": 1.79, "RPBE": 1.05, "rev-vdW-DF2": 1.64, "HSE06": 1.51}, "methods_on_the_sign": "they agree", "bonds_cut": {"Si–N": 1, "N–H": 1}, "net_bonds_gained_by_the_rest": {"Si–N": 1}, "its_ligands": "It had 2 of its 3 ligands, and took 1 from other atoms.", "atoms_tried": 12, "largest_move_of_the_rest_Å": 2.56}]}, "the_modified_layer": {"about": "All in r²SCAN+rVV10, as means over each group. For the surface's own atoms, two numbers are the values before and after the modification. Bonds are judged by distance. A back bond joins two of the starting surface's atoms, other than H and terminal groups, and counts as broken once it's 25% longer or another atom has gone into it. ICOHP (more negative for a stronger covalent bond, and not a bond energy) and the bond order ICOBI come from our DFT code's own, still provisional projection, and compare only between bonds of the same elements. Bader's charges are left out where their basins are in doubt. Löwdin's depend on the projection, and show only trends.", "added_atoms": [{"atoms": "2 Cl, bonded to 1 Si", "height_over_those_Å": 1.55, "Bader_charge_e": -0.8, "Löwdin_charge_e": -0.31, "Cl–Si": {"length_Å": 2.113, "ICOHP_eV": -6.76, "ICOBI": 0.77}}, {"atoms": "2 H, bonded to 1 N", "height_over_those_Å": 0.16, "Bader_charge_e": 0.41, "Löwdin_charge_e": 0.32, "H–N": {"length_Å": 1.016, "ICOHP_eV": -8.95, "ICOBI": 0.84}}], "lowest_and_highest_added_atom_over_the_starting_top_Å": [-3.22, -0.05], "mean_distance_to_the_nearest_like_added_atom_Å": {"H": 5.82, "Cl": 5.15}, "the_surface's_atoms": [{"atoms": "2 N, bonded to 1 H of the added atoms", "rise_Å": -0.11, "Bader_charge_e": [-2.17, -1.83], "change_of_Löwdin_charge_e": 0.05, "back_bonds_an_atom": {"before": 2.5, "kept": 1.5, "broken": 1.0}, "kept_back_bonds": {"to": "Si", "length_Å": [1.78, 1.711], "ICOHP_eV": [-7.65, -8.41], "ICOBI": [0.797, 0.844]}}, {"atoms": "2 Si, bonded to 1 Cl of the added atoms", "rise_Å": 0.43, "Bader_charge_e": [3.21, 3.17], "change_of_Löwdin_charge_e": -0.07, "back_bonds_an_atom": {"before": 3.5, "kept": 2.5, "broken": 1.0}, "kept_back_bonds": {"to": "N", "length_Å": [1.719, 1.701], "ICOHP_eV": [-8.19, -8.42], "ICOBI": [0.79, 0.838]}}], "broken_back_bonds_in_the_cell": 4}, "levels_eV": {"about": "The edges are the highest filled and lowest empty levels on the mesh, from the vacuum over the top face. The whole slab's are often states of its untreated back, so the upper half's take only levels with a third or more of their weight above about the starting slab's middle, and can jump by 1 eV or more as a level crosses that share. They are a thin slab's, which may be surface states, and aren't the bulk's ionisation energy or electron affinity.", "edges": {"r²SCAN+rVV10": {"before": {"whole_slab": [-4.54, -0.8], "upper_half": [-4.82, -0.8]}, "after": {"whole_slab": [-5.06, -0.79], "upper_half": [-5.35, -0.79]}}, "HSE06": {"before": {"whole_slab": [-5.15, -0.81], "upper_half": [-5.43, -0.81]}, "after": {"whole_slab": [-5.68, -0.79], "upper_half": [-5.99, -0.79]}}}, "rise_of_the_vacuum_level_over_the_held_atoms'_potential": {"r²SCAN+rVV10": 0.52, "RPBE": 0.5, "rev-vdW-DF2": 0.49, "HSE06": 0.53}}, "other_structures": {"others_that_r²SCAN+rVV10_relaxed_to_within_0.01_to_0.2_eV_a_cell": 1, "some_with_other_sites_or_bonds (which needn't be the next lowest)": [{"r²SCAN+rVV10_energy_above_this_one_eV_a_cell": 1.1, "added_atoms": "2 Cl bonded to 1 Si; 2 H bonded to 1 N. Broken bonds of the surface's own: 0."}]}, "structure": {"about": "Relaxed in r²SCAN+rVV10, in Cartesian Å, and without its 44 deepest atoms.", "cell": [[10.728, 0.0, 0.0], [0.593, 10.854, 0.0], [0.0, 0.0, 29.0]], "added": ["Cl 6.82 2.11 12.07", "H 2.08 5.92 10.40", "Cl 6.96 6.97 10.39", "H 8.57 9.62 8.91"], "others": ["H 8.73 10.27 12.50", "H 2.85 1.68 12.28", "H 5.35 10.84 11.64", "H 0.33 1.38 11.60", "N 8.69 10.37 11.50", "N 2.92 2.16 11.39", "H 3.88 2.45 11.25", "H 9.03 9.54 11.02", "H 2.35 4.33 10.94", "Si 6.89 0.45 10.77", "N 5.84 10.85 10.76", "N 0.42 1.48 10.60", "H 9.44 2.93 10.38", "H 7.90 3.54 10.34", "N 2.21 4.95 10.15", "H 10.57 0.78 10.15", "Si 2.05 1.54 10.04", "N 8.68 3.22 9.77", "H 5.75 8.62 9.68", "N 3.21 10.77 9.57", "Si 4.91 10.65 9.33", "N 7.33 0.69 9.12", "H 8.73 5.20 9.12", "N 9.05 8.71 8.84", "N 5.44 9.07 8.83", "H 10.25 4.07 8.82", "N 2.33 2.62 8.70", "Si 1.81 4.34 8.62", "Si 8.00 7.38 8.60", "Si 8.36 2.02 8.59", "N 8.82 5.93 8.42", "H 5.19 3.87 8.37", "Si 2.47 9.84 8.30", "N 0.80 10.08 8.21", "N 4.71 1.03 8.17", "N 3.02 8.16 8.12", "N 10.91 4.43 8.12", "N 9.84 1.67 7.86", "Si 10.37 8.90 7.75", "Si 4.71 7.99 7.68", "H 10.37 2.52 7.65", "Si 6.34 0.92 7.65", "Si 3.65 2.28 7.61", "N 11.10 7.34 7.59", "N 4.59 3.69 7.57", "Si 10.21 5.85 7.44", "N 2.42 5.47 7.39", "N 7.26 2.33 7.31", "N 5.07 6.32 7.26", "Si 2.01 7.15 7.13", "N 7.20 7.60 7.12", "Si 10.35 0.35 6.93", "Si 3.99 5.10 6.84", "N 3.01 10.45 6.81", "N 9.91 9.94 6.38", "N 7.11 10.66 6.34", "Si 6.48 6.25 6.23", "Si 6.75 8.99 6.15", "N 5.04 8.78 6.14", "N 3.00 2.20 6.00", "N 7.29 4.76 5.91"]}, "run_times": ["r²SCAN+rVV10 relaxation of the starting surface in our DFT code, with other functionals' single points, 2 runs (105 atoms): 274 to 1,083 s each on 16 vCPUs (AMD EPYC).", "r²SCAN+rVV10 relaxations of a gas in our DFT code, with other functionals' single points, 2 runs (2 to 4 atoms): 56 to 291 s each on 8 vCPUs (AMD EPYC).", "relaxations with the treatment undone, on the learned potential PET-MAD-S (1.6): 63 s on 16 vCPUs (AMD EPYC 9755).", "HSE06 single points in our DFT code, from r²SCAN+rVV10's states, 2 runs (105 to 109 atoms): 25 to 45 s each on one H100.", "basin hopping on the learned potentials PET-MAD-XS and PET-MAD-S (1.6), 7 runs (109 atoms): 1,130 to 2,145 s each on 16 vCPUs (AMD EPYC, Intel Xeon).", "random changes to structures, with no calculation, 2 runs: 7 to 8 s each on 4 vCPUs (Intel Xeon).", "relaxations with a learned potential, and not DFT, 8 runs (109 atoms): 1 to 15 s each on one shared H100.", "r²SCAN+rVV10 relaxations of a coverage's candidates in our DFT code, with other functionals' single points, 2 runs (109 atoms): 539 to 1,897 s each on 16 vCPUs (AMD EPYC 9755, Intel Xeon 6975P-C).", "r²SCAN+rVV10 relaxations of the surfaces that products leave behind, in our DFT code, with other functionals' single points (105 atoms): 754 s on 16 vCPUs (AMD EPYC 9755)."]}